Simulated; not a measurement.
{"formula": "RuAsP", "space_group": "Pmn2_1", "property": "electronic permittivity and Born charges", "method": {"name": "HSE06 perturbation theory, with the ions held, on the structure from r²SCAN", "program": "dft", "known_error": "In our tests of HSE06 on 19 crystals without moments, the electronic permittivity was typically 2% from the measured one, and at worst 35% too low."}, "notes": ["The indices and the reflectance, at normal incidence, hold well below the gap and above the vibrations, and the polarisability is by Clausius and Mossotti's relation. A single permittivity is a mean over directions, and the single index and the reflectance follow from the mean electronic permittivity. The principal indices are listed lowest first, and the birefringence is their spread.", "Tensors have x along a and y in the plane of a and b, and a Born tensor is that of the atom at its site's listed position, with a row for each direction of the field.", "The structure's stability wasn't tested in HSE06."], "caution": "Some of these results are doubtful; see the notes after them.", "values": {"electronic_permittivity": 16.1, "refractive_index": 4.02, "principal_refractive_indices": [3.8, 4.078, 4.159], "birefringence": 0.36, "reflectance_below_the_gap": 0.361, "electronic_polarisability_Å3_per_formula_unit": 9.38, "electronic_permittivity_tensor": [[14.4, 0, 0], [0, 17.3, 0], [0, 0, 16.6]], "born_charges_e": [{"site": "Ru", "mean": -5.69, "tensor": [[-6.73, 0, 0], [0, -4.57, 1.13], [0, 0.32, -5.77]]}, {"site": "As", "mean": 2.69, "tensor": [[3.47, 0, 0], [0, 1.86, 0.01], [0, 0.12, 2.73]]}, {"site": "P", "mean": 3.0, "tensor": [[3.26, 0, 0], [0, 2.71, -0.2], [0, 0.13, 3.05]]}]}, "structure": {"cell": {"a": 2.946, "b": 6.063, "c": 5.273}, "sites": [["Ru", "2a", 0, 0.236, 0], ["As", "2a", 0, 0.6229, 0.1542], ["P", "2a", 0, 0.8838, 0.8204]], "relaxed_in": "r²SCAN", "starting_structure": "a calculated one from the Open Quantum Materials Database"}, "ground_state": {"method": "r²SCAN", "program": "dft", "energy_above_hull_meV_per_atom": 6, "magnetic_order": "none"}, "notes_on_the_results": {"notes": ["Where the gap without exact exchange is narrow or closed, as it is here, HSE06's electronic permittivity can be far off.", "The remaining notes are on the crystal's structure and ground state.", "In r²SCAN, a gap as narrow as this crystal's is often half the real one, or less."]}, "run_times": {"this_property": ["HSE06 single point (6 atoms, 84 k-points): 10 s on 16 vCPUs (AMD EPYC).", "HSE06 DFPT permittivity and Born charges with their ground state (6 atoms, 84 k-points, further k-points of its own for the field's response): 84 s on 16 vCPUs (AMD EPYC).", "Together these used 25 vCPU-minutes."]}}